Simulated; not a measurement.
{"formula": "SrCu2O2", "space_group": "I4_1/amd", "property": "the gap and the moments in a hybrid functional", "method": {"name": "a hybrid functional, starting from the crystal as relaxed in r²SCAN", "program": "dft", "settings": {"hybrid": "B3LYP"}, "run_in": "B3LYP", "as_run": ["The DFT code calculated the crystal as relaxed in r²SCAN, with no atom moved, in B3LYP, which has 20% exact exchange at every range, with parameters fitted to molecules."], "in_general": "Bands and any moments are made self-consistent in the hybrid from the ground state's magnetic order, with atoms held and without spin–orbit coupling. The less a crystal screens, the more exact exchange it needs. In our tests against 125 nonmagnetic solids' measured gaps, HSE06 was mostly nearer where PBE0 gave under 5 eV, which averaged 0.5 too wide. PBE0 was nearer above. Beyond 6.5 eV both fell short. The DFT code gives the levels and the moments, and our own scripts find the band edges among them."}, "notes": ["The DFT code calculated the crystal as relaxed in r²SCAN, with no atom moved, in B3LYP, which has 20% exact exchange at every range, with parameters fitted to molecules."], "structure": {"origin_choice": 2, "cell": {"a": 5.459, "c": 9.795}, "sites": [["Sr", "4a", 0, 0.75, 0.125], ["Cu", "8d", 0, 0, 0.5], ["O", "8e", 0, 0.25, 0.1251]], "relaxed_in": "r²SCAN", "starting_structure": "a calculated one from the Materials Project"}, "values": {"band_gap_by_B3LYP_in_eV": 3.69}, "notes_on_the_results": {"notes": ["Band gap (B3LYP): 3.69 eV, direct, at Γ. r²SCAN's own gap is 2.12 eV, and direct."]}, "run_times": {"this_calculation": ["B3LYP single point with band energies (10 atoms, 75 k-points, bands at 4 k-points): 14 s on 16 vCPUs (AMD EPYC)."]}}